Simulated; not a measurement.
{"formula": "PbPu(AsO4)2", "space_group": "C2/m", "property": "relaxed structure and formation energy", "method": {"name": "r²SCAN", "program": "dft", "known_error": "On compounds of Pa to Cm in our tests, with or without rVV10, it missed over 50 measured formation enthalpies by 0.07 to 0.08 eV per atom and 147 volumes by 2.2% on average."}, "notes": ["A learned potential took the relaxation's first steps, and DFT finished it. No distortion of lower symmetry was looked for, except any that an order of spins or orbitals brings, so the crystal may be unstable against one.", "The values with spin–orbit coupling rest on a further run, with no atom moved and the spins started along c. All the others leave it out. With Pa to Cm we haven't tested the coupling's effect on the formation energy against measurement, and it can differ much between functionals and between programs.", "The hull is built from a list of measured and predicted phases of these elements, in the same method. Most of those were relaxed by a learned potential and then loosely by DFT, which in a few left the potential's cell as it was.", "In our tests the cohesive energies of Th to Cm missed by up to 1 eV per atom.", "Without spin–orbit coupling, which lowers free atoms of Tl, Pb, Bi and Po, the cohesive energy is too high.", "The density takes Pu's mass number as 244.", "A label such as O1 counts that element's sites, in the structure's order.", "Through its 6 O, Pb shares edges with 2 Pu, and corners with 6 As. Through its 6 O, Pu shares edges with 2 Pb, and corners with 6 As. Through its 4 O, As shares corners with 3 Pb and 3 Pu.", "Our list of phases has no other structure of this formula, so none was compared.", "A partly filled 5f shell has several states in r²SCAN, and a calculation can end in one that is up to 0.1 eV per atom above the lowest, with another gap and another ranking of the magnetic orders.", "The moments on plutonium are the spins alone, without the orbital moment, which opposes the spin and is usually as large or larger. The real moments on plutonium, and their order, may be quite different, or they may vanish.", "Plutonium has no stable isotope, so this crystal is radioactive.", "With spin–orbit coupling a gap in r²SCAN is usually too narrow, so it needn't be nearer the real one than the gap without.", "r²SCAN can choose the wrong magnetic order, or give one to a crystal that really has none."], "caution": "Some of these results are doubtful; see the notes after them.", "structure": {"cell": {"a": 8.516, "b": 5.814, "c": 7.789, "beta": 91.39}, "sites": [["Pb", "2a", 0, 0, 0], ["Pu", "2c", 0, 0, 0.5], ["As", "4i", 0.37, 0, 0.7397], ["O", "4i", 0.2495, 0, 0.5625], ["O", "4i", 0.2876, 0, 0.9295], ["O", "8j", 0.0186, 0.2581, 0.2827]], "relaxed_in": "r²SCAN", "before_relaxation": {"source": "a calculated one from the Alexandria database", "space_group": "C2/m", "cell": {"a": 8.766, "b": 5.84, "c": 7.866, "beta": 91.06}, "sites": [["Pb", "2a", 0, 0, 0], ["Pu", "2c", 0, 0, 0.5], ["As", "4i", 0.3614, 0, 0.7372], ["O", "4i", 0.2419, 0, 0.5596], ["O", "4i", 0.2805, 0, 0.9294], ["O", "8j", 0.026, 0.2556, 0.2846]]}}, "values": {"formation_energy_eV_per_atom": -1.894, "energy_above_hull_meV_per_atom": 46, "cohesive_energy_eV_per_atom": 4.77, "band_gap_eV": 1.3, "gap_is_direct": false, "least_direct_gap_eV": 1.38, "density_g_per_cm3": 6.28, "volume_Å3_per_atom": 16.06, "magnetic_order": "ferromagnetic", "kind_of_order_is_decided_in_this_method": false, "net_moment_μB_per_formula_unit": 4.0, "formation_energy_with_spin_orbit_eV_per_atom": -1.877, "band_gap_with_spin_orbit_eV": 1.1, "dimensions_of_bonding": 3, "is_polar": false, "nearest_neighbours_Å": {"As–O": 1.65, "Pu–O": 2.17, "Pb–O": 2.52}, "neighbours": {"Pb": "6 O (2 at 2.52 and 4 at 2.67 Å) [PbO₆ octahedron, angles 69 to 111°]", "Pu": "6 O (2 at 2.17 and 4 at 2.27 Å) [PuO₆ octahedron, angles 83 to 97°]", "As": "4 O (1 at 1.65, 1 at 1.70 and 2 at 1.71 Å) [AsO₄ tetrahedron, angles 104 to 118°]", "O1": "1 As at 1.70 Å and 1 Pu at 2.17 Å", "O2": "1 As at 1.65 Å and 1 Pb at 2.52 Å (As–O–Pb 129°)", "O3": "1 As at 1.71 Å, 1 Pu at 2.27 Å and 1 Pb at 2.67 Å"}, "shortest_distances_of_other_pairs_Å": {"Pb–Pu": 3.89}, "lowest_mixture_of_other_formulas": [{"formula": "PbAs2O6", "space_group": "P-31m", "share_of_atoms": 0.75, "formation_energy_eV_per_atom": -1.393, "structure_is_from": "the Materials Project"}, {"formula": "PuO2", "space_group": "Fm-3m", "share_of_atoms": 0.25, "formation_energy_eV_per_atom": -3.581, "structure_is_from": "the Materials Project"}], "energy_above_that_mixture_meV_per_atom": 46}, "notes_on_the_results": {"notes": ["Another state ties with parallel spins, which are shown by convention.", "The lowest orders that were compared lie within 1 meV per magnetic atom of each other, so in this method the crystal would order only below about 10 K, if at all, unless other pairs of spins couple more strongly.", "The formation energy is relative to fcc Pb, distorted δ-Pu (not its usual form, antiferromagnetic in r²SCAN, unlike the real metal), black As (not its usual form) and O₂ molecules.", "The magnetic order is undecided, since the lowest states are too close to rank with confidence.", "The gap depends on the order: in r²SCAN and on the same k-points, another state, with opposed spins and no net moment, has a gap that is 0.18 eV wider.", "The band gap is indirect, from Γ to the zone-boundary point k = (1, 0, 0). Both edges of the gap belong to the majority spin. The least direct gap within one spin lies at the zone-boundary point k = (1, 0, −0.5). r²SCAN puts the filled 5f levels of plutonium too high and the empty ones too low, so the real gap may be much wider than r²SCAN's, as it was by 1.5 to 2 eV in our tests of three dioxides. Here k is in the reciprocal axes of the conventional cell."]}, "run_times": {"relaxation_and_ground_state": ["The learned potential PET-OMat, first guess at the structure, which DFT may not use (12 atoms): 16 s on 4 vCPUs (AMD EPYC).", "r²SCAN single point, 5 runs (spin-polarised): from 23 s (12 atoms, 32 k-points, light settings) to 49 s (12 atoms, 48 k-points) on 4 vCPUs (Intel Xeon), summing to 3.1 min.", "r²SCAN single point, 5 runs (spin-polarised): from 14 s (24 atoms, 16 k-points, light settings) to 78 s (24 atoms, 128 k-points) on 16 vCPUs (Intel Xeon), summing to 2.7 min.", "r²SCAN relaxation (12 atoms, 48 k-points, spin-polarised, 8 steps): 40 s on 16 vCPUs (Intel Xeon).", "r²SCAN single point with band energies, 2 runs (12 atoms, 256 k-points, spin-polarised): 28 s (bands at 41 k-points) and 58 s (bands at 103 k-points) on 16 vCPUs.", "r²SCAN single point with band energies (12 atoms, 32 k-points, bands at 15 k-points, spin-polarised): 47 s on 4 vCPUs (Intel Xeon).", "r²SCAN+SOC single point with band energies, 2 runs (12 atoms, 32 k-points): 55 s (bands at 15 k-points) and 3.2 min (with a search for the band edges over many further k-points) on 16 vCPUs (Intel Xeon).", "Together these used 2.7 vCPU-hours."]}}